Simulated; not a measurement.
{"formula": "CaCu3Pt4O12", "space_group": "Im-3", "property": "surface energy and band edges", "of": {"face": "(2 1 1)", "terminations": ["O, with CaPt (out of CaCuPt2) at 0.10 Å, O at 0.19 Å, O at 0.52 Å and O at 1.19 Å beneath it as cut", "O, with CuPt (out of CaCuPt2) at 0.67 Å and O at 1.09 Å beneath it as cut"]}, "method": {"name": "r²SCAN on a slab, with HSE06 for the band edges that are marked so", "program": "dft"}, "notes": ["The cut isn't flat, but goes round some atoms.", "The cut breaks 11.6 Pt–O (2.02 Å), 8.7 Ca–O (2.62 Å) and 2.9 Cu–O (1.93 Å) bonds per nm², for the two new faces together.", "The slab's two sides differ, so its energy and stress are their means, and any pair of numbers is in the order of the terminations.", "The slab is bare and stoichiometric. A learned potential (PET-OMat) chose its cut and starting positions, from which r²SCAN relaxed it, with its middle held.", "The values leave out spin–orbit coupling.", "The remaining notes are on the crystal's structure and ground state.", "The measured crystal that matches it was made under high pressure, and may be only metastable at normal pressure.", "r²SCAN binds monovalent Cu in oxides too weakly against divalent Cu and the metal, by about 0.1 eV for each Cu atom in our test against measurement. So it makes Cu₂O unstable against CuO and Cu, though the real one is stable.", "A non-collinear magnetic order, of which none was calculated, may be lower.", "r²SCAN can choose the wrong magnetic order, or give one to a crystal that really has none."], "caution": "Some of these results are doubtful; see the notes after them.", "structure": {"cell": {"a": 7.503}, "sites": [["Ca", "2a", 0, 0, 0], ["Cu", "6b", 0, 0.5, 0.5], ["Pt", "8c", 0.25, 0.25, 0.25], ["O", "24g", 0, 0.1687, 0.3062]], "relaxed_in": "r²SCAN", "starting_structure": "a measured one from the Crystallography Open Database", "slab": {"atoms": 120, "thickness_A": 18.4, "surface_cell": {"a": 6.5, "b": 10.61, "gamma": 90.0}}}, "values": {"mean_surface_energy_J_per_m2": null, "ionisation_energy_eV": null, "electron_affinity_eV": null}, "ground_state": {"method": "r²SCAN", "program": "dft", "energy_above_hull_meV_per_atom": 38, "magnetic_order": "antiferromagnetic"}, "notes_on_the_results": {"notes": ["Those differ slightly, which adds to the error of any difference between the runs, and can by itself fail a check.", "The slab, or the cell that it's set against, may not have kept the crystal's state of spins and orbitals, since the slab has under a quarter of that cell's gap. So its figures are unreliable, and none is given as a value.", "The remaining notes are on the crystal's structure and ground state.", "Without a U, the gap in r²SCAN of a compound with moments on an open d shell can be several times too narrow."], "on_the_method": {"known_error": "None applies, since it gives no value."}}, "run_times": {"this_property": ["The learned potential PET-OMat, first guess at the structure, which DFT may not use (40 atoms): 13 s on 4 vCPUs (AMD EPYC).", "The learned potential PET-OMat, screening and relaxations of candidate slabs, 4 runs: from 3.1 min (at most 96 atoms, 1 face) to 14 min (at most 189 atoms, 5 faces) on 16 vCPUs (AMD EPYC), summing to 27 min.", "r²SCAN single point, 18 runs (spin-polarised): from 31 s (40 atoms, 16 k-points, cell with vacuum) to 18 min (120 atoms, 36 k-points, cell with vacuum) on 16 vCPUs (AMD EPYC), summing to 2.0 h.", "r²SCAN single point, 8 runs (spin-polarised, cell with vacuum): from 8.9 min (120 atoms, 54 k-points) to 37 min (200 atoms, 36 k-points) on 32 vCPUs, summing to 2.9 h.", "r²SCAN relaxation in a fixed cell, 11 runs (spin-polarised, cell with vacuum): from 85 s (40 atoms, 16 k-points, 7 steps) to 20 min (120 atoms, 9 k-points, 14 steps) on 16 vCPUs (AMD EPYC), summing to 1.9 h.", "r²SCAN relaxation in a fixed cell, 3 runs (spin-polarised, cell with vacuum): from 25 min (120 atoms, 24 k-points, 8 steps) to 42 min (200 atoms, 16 k-points, 10 steps) on 32 vCPUs, summing to 1.7 h.", "r²SCAN single point with band energies, 3 runs (spin-polarised, cell with vacuum): from 18 min (120 atoms, 54 k-points, bands at 17 k-points) to 39 min (200 atoms, 36 k-points, bands at 14 k-points) on 32 vCPUs (Intel Xeon), summing to 94 min.", "r²SCAN single point with band energies, 2 runs (40 atoms, bands at 1 k-point, spin-polarised): 18 s (18 k-points) and 24 s (48 k-points) on 16 vCPUs (AMD EPYC).", "r²SCAN single point (200 atoms, 9 k-points, spin-polarised, cell with vacuum): 86 min on 32 vCPUs (AMD EPYC).", "HSE06 single point with band energies (40 atoms, 18 k-points, bands at 2 k-points, spin-polarised): 2.1 min on 32 vCPUs (AMD EPYC).", "HSE06 single point (40 atoms, 16 k-points, spin-polarised, cell with vacuum): 11 min on 16 vCPUs (AMD EPYC).", "HSE06 single point (80 atoms, 8 k-points, spin-polarised, cell with vacuum): 12 min on 32 vCPUs (AMD EPYC).", "Together these used 321 vCPU-hours.", "These runs were for 5 cuts of its faces together."]}}